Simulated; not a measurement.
{"series": "Wet etching of MoO₂(OH)–OMoO₂OH, with 1 further water molecule", "what_changes": "the etchant", "about": "These values are gathered from the members' own records, and the series may have further members that aren't given here. A pair of members is compared in the methods that have both. The methods disagree on it if two put it in opposite orders, each by more than any stated margin, and it's otherwise too close to tell if one is within that margin. Signs are counted likewise. A percentage is null where the mean size is within the margin. Agreement between methods doesn't show that they're right.", "quantities": [{"quantity": "the free-energy barrier at 25 °C, in kJ/mol, as the largest rise from the separate reactants, their complex or an intermediate", "methods_and_checks": ["Each cluster is a free molecule, whose name gives the bond that breaks after a dash, or as atoms 1 and 2 of its SMILES, and one step's rate isn't a film's etch rate. The functionals' values are def2-TZVPD single points by PySCF 2.15.1, in SMD water unless another continuum is named, on B3LYP-D4's structures, which a learned potential proposed, and with B3LYP-D4's vibrations. Any CCSD(T) is Psi4 1.11's DLPNO, with MP2's correction to the basis limit and ωB97M-V's solvation. The separate reactants are the cluster alone, and the etchant with its waters, each at 1 mol/L but for water, which is pure. Every method's barrier is along the path whose top is the lowest found by ωB97M-V, though it may start from a minimum beside that path, and every method's highest free energy is on that same path, which needn't be the lowest by the other methods. These calculations missed their check against measurements. ωB97M-V's barriers are 13 kJ/mol (17%) off on average for molecules in water, and order 49 of 53 clearly different pairs rightly, but its differences are about as far off as the measured ones are large. Against films' etch rates it's 27 kJ/mol (30%) off for Si, Ge and their compounds, and 44 (54%) too low for metals' oxides. It orders only 24 of 35 clear pairs of films rightly, and wrongly makes nitride faster than silica in dilute HF, and Ge slower than Si in H₂O₂.", "A metal starts with at most four neighbours here, fewer than it has in many solids, and so may react far more easily than its film. Its levels include its uptake of water, which is taken to be fast, so they aren't like for like with a nonmetal's. It can take up only the case's own few waters, which it shares with any second metal, so it may still have too few.", {"for": ["OH⁻", "H₃O⁺ (hydrolysis)", "F⁻", "HF₂⁻"], "about": "The continuum alone hydrates a small ion too weakly, so with few waters the separate reactants lie too high, by tens of kJ/mol where there are none, and the levels above them are too low. The barrier can still be much higher, with so little water to carry a proton or hydrate the group that leaves."}, {"for": ["OH⁻", "H₃O⁺ (hydrolysis)"], "about": "Water's own path also runs in such a bath, so a barrier above water's doesn't mean that this etchant slows the step."}], "members": [{"member": "water", "note": "Hydrolysis.", "ωB97M-V": 36.7, "PBE0-D3(BJ)": 29.8, "r²SCAN-D4": 24.3, "LC-ωPBE-D3(BJ)": 36.8, "ωB97M-V in C-PCM": 47.9}, {"member": "OH⁻", "note": "Hydrolysis.", "ωB97M-V": 11.5, "PBE0-D3(BJ)": 21.7, "r²SCAN-D4": 19.4, "LC-ωPBE-D3(BJ)": 14.3, "ωB97M-V in C-PCM": 0.0}, {"member": "H₃O⁺ (hydrolysis)", "note": "Hydrolysis. Its record lists a doubt.", "ωB97M-V": 54.1, "PBE0-D3(BJ)": 56.1, "r²SCAN-D4": 52.8, "LC-ωPBE-D3(BJ)": 53.5, "ωB97M-V in C-PCM": 72.1}, {"member": "F⁻", "note": "Binding first.", "ωB97M-V": 40.0, "PBE0-D3(BJ)": 23.8, "r²SCAN-D4": 25.6, "LC-ωPBE-D3(BJ)": 35.7, "ωB97M-V in C-PCM": 42.4}, {"member": "HF₂⁻", "note": "Binding first.", "ωB97M-V": 32.5, "PBE0-D3(BJ)": 26.5, "r²SCAN-D4": 23.4, "LC-ωPBE-D3(BJ)": 30.4, "ωB97M-V in C-PCM": 31.7}, {"member": "H₃PO₄", "note": "Binding first.", "ωB97M-V": 40.4, "r²SCAN-D4": 28.5, "LC-ωPBE-D3(BJ)": 35.9, "ωB97M-V in C-PCM": 48.3}]}, {"quantity": "the path's highest free energy above the separate reactants at 25 °C, in kJ/mol", "methods_and_checks": ["Each cluster is a free molecule, whose name gives the bond that breaks after a dash, or as atoms 1 and 2 of its SMILES, and one step's rate isn't a film's etch rate. The functionals' values are def2-TZVPD single points by PySCF 2.15.1, in SMD water unless another continuum is named, on B3LYP-D4's structures, which a learned potential proposed, and with B3LYP-D4's vibrations. Any CCSD(T) is Psi4 1.11's DLPNO, with MP2's correction to the basis limit and ωB97M-V's solvation. The separate reactants are the cluster alone, and the etchant with its waters, each at 1 mol/L but for water, which is pure. Every method's barrier is along the path whose top is the lowest found by ωB97M-V, though it may start from a minimum beside that path, and every method's highest free energy is on that same path, which needn't be the lowest by the other methods. These calculations missed their check against measurements. ωB97M-V's barriers are 13 kJ/mol (17%) off on average for molecules in water, and order 49 of 53 clearly different pairs rightly, but its differences are about as far off as the measured ones are large. Against films' etch rates it's 27 kJ/mol (30%) off for Si, Ge and their compounds, and 44 (54%) too low for metals' oxides. It orders only 24 of 35 clear pairs of films rightly, and wrongly makes nitride faster than silica in dilute HF, and Ge slower than Si in H₂O₂.", "A metal starts with at most four neighbours here, fewer than it has in many solids, and so may react far more easily than its film. Its levels include its uptake of water, which is taken to be fast, so they aren't like for like with a nonmetal's. It can take up only the case's own few waters, which it shares with any second metal, so it may still have too few.", {"for": ["OH⁻", "H₃O⁺ (hydrolysis)", "F⁻", "HF₂⁻"], "about": "The continuum alone hydrates a small ion too weakly, so with few waters the separate reactants lie too high, by tens of kJ/mol where there are none, and the levels above them are too low. The barrier can still be much higher, with so little water to carry a proton or hydrate the group that leaves."}, {"for": ["OH⁻", "H₃O⁺ (hydrolysis)"], "about": "Water's own path also runs in such a bath, so a barrier above water's doesn't mean that this etchant slows the step."}], "members": [{"member": "water", "ωB97M-V": 36.1, "PBE0-D3(BJ)": 29.8, "r²SCAN-D4": 17.9, "LC-ωPBE-D3(BJ)": 36.8, "ωB97M-V in C-PCM": 23.7}, {"member": "OH⁻", "ωB97M-V": -92.2, "PBE0-D3(BJ)": -98.4, "r²SCAN-D4": -106.6, "LC-ωPBE-D3(BJ)": -87.7, "ωB97M-V in C-PCM": -123.5}, {"member": "H₃O⁺ (hydrolysis)", "ωB97M-V": 54.1, "PBE0-D3(BJ)": 56.1, "r²SCAN-D4": 52.8, "LC-ωPBE-D3(BJ)": 53.5, "ωB97M-V in C-PCM": 72.1}, {"member": "F⁻", "ωB97M-V": -40.4, "PBE0-D3(BJ)": -47.4, "r²SCAN-D4": -65.8, "LC-ωPBE-D3(BJ)": -35.3, "ωB97M-V in C-PCM": -67.2}, {"member": "HF₂⁻", "ωB97M-V": 4.2, "PBE0-D3(BJ)": 0.0, "r²SCAN-D4": -14.4, "LC-ωPBE-D3(BJ)": 11.3, "ωB97M-V in C-PCM": -11.0}, {"member": "H₃PO₄", "ωB97M-V": 23.3, "PBE0-D3(BJ)": 13.5, "r²SCAN-D4": 11.2, "LC-ωPBE-D3(BJ)": 16.1, "ωB97M-V in C-PCM": 15.6}], "agreement": {"margin": 4.0, "all methods": {"on_each_member's_sign": {"agree": 5, "disagree": 1}, "on_each_pair's_order": {"agree": 15, "disagree": 0}}, "PBE0-D3(BJ) against ωB97M-V": {"on_each_member's_sign": {"agree": 5, "disagree": 0, "too_close_to_tell": 1}, "on_each_pair's_order": {"agree": 15, "disagree": 0}, "mean_difference": -5.25, "mean_absolute_difference_as_percent_of_the_mean_size": 14.2, "mean_absolute_difference_in_changes_between_members_as_percent_of_their_mean_size": 6.9}, "r²SCAN-D4 against ωB97M-V": {"on_each_member's_sign": {"agree": 5, "disagree": 1}, "on_each_pair's_order": {"agree": 15, "disagree": 0}, "mean_difference": -15.0, "mean_absolute_difference_as_percent_of_the_mean_size": 36.0, "mean_absolute_difference_in_changes_between_members_as_percent_of_their_mean_size": 14.7}, "LC-ωPBE-D3(BJ) against ωB97M-V": {"on_each_member's_sign": {"agree": 6, "disagree": 0}, "on_each_pair's_order": {"agree": 15, "disagree": 0}, "mean_difference": 1.6, "mean_absolute_difference_as_percent_of_the_mean_size": 10.1, "mean_absolute_difference_in_changes_between_members_as_percent_of_their_mean_size": 9.4}, "ωB97M-V in C-PCM against ωB97M-V": {"on_each_member's_sign": {"agree": 5, "disagree": 1}, "on_each_pair's_order": {"agree": 15, "disagree": 0}, "mean_difference": -12.6, "mean_absolute_difference_as_percent_of_the_mean_size": 44.5, "mean_absolute_difference_in_changes_between_members_as_percent_of_their_mean_size": 31.3}}}, {"quantity": "the free energy of the whole reaction with the neutral reagent, between separate molecules with no explicit water at 25 °C, in kJ/mol", "methods_and_checks": ["Each cluster is a free molecule, whose name gives the bond that breaks after a dash, or as atoms 1 and 2 of its SMILES, and one step's rate isn't a film's etch rate. The functionals' values are def2-TZVPD single points by PySCF 2.15.1, in SMD water unless another continuum is named, on B3LYP-D4's structures, which a learned potential proposed, and with B3LYP-D4's vibrations. Any CCSD(T) is Psi4 1.11's DLPNO, with MP2's correction to the basis limit and ωB97M-V's solvation. The separate reactants are the cluster alone, and the etchant with its waters, each at 1 mol/L but for water, which is pure.", "Against eight measured equilibria, ωB97M-V's net reactions are 28 kJ/mol (109%) too favourable for the four in which HF replaces a borate's OH, and 6 (47%) off on average for the rest.", {"for": ["HF"], "about": "Against the NBS tables (Wagman et al., J. Phys. Chem. Ref. Data 11, Suppl. 2, 1982), ωB97M-V in SMD hydrates a lone HF 14 kJ/mol (43%) too weakly, and a water 4 kJ/mol (16%) too strongly, which by itself makes the side with HF too high."}], "members": [{"member": "water", "ωB97M-V": 1.7, "PBE0-D3(BJ)": 5.8, "r²SCAN-D4": 2.4, "LC-ωPBE-D3(BJ)": 6.6, "CCSD(T)": 15.6, "ωB97M-V in C-PCM": -2.0}, {"member": "HF", "ωB97M-V": -15.1, "PBE0-D3(BJ)": -8.4, "r²SCAN-D4": -15.9, "LC-ωPBE-D3(BJ)": -12.6, "CCSD(T)": 0.5, "ωB97M-V in C-PCM": -13.3}, {"member": "H₃PO₄", "ωB97M-V": 11.1, "PBE0-D3(BJ)": 13.2, "r²SCAN-D4": 13.8, "LC-ωPBE-D3(BJ)": 11.1, "CCSD(T)": 18.6, "ωB97M-V in C-PCM": 16.7}], "agreement": {"margin": 4.0, "all methods": {"on_each_member's_sign": {"agree": 1, "disagree": 0, "too_close_to_tell": 2}, "on_each_pair's_order": {"agree": 2, "disagree": 0, "too_close_to_tell": 1}}, "PBE0-D3(BJ) against ωB97M-V": {"on_each_member's_sign": {"agree": 2, "disagree": 0, "too_close_to_tell": 1}, "on_each_pair's_order": {"agree": 3, "disagree": 0}, "mean_difference": 4.3, "mean_absolute_difference_as_percent_of_the_mean_size": 46.2, "mean_absolute_difference_in_changes_between_members_as_percent_of_their_mean_size": 17.6}, "r²SCAN-D4 against ωB97M-V": {"on_each_member's_sign": {"agree": 2, "disagree": 0, "too_close_to_tell": 1}, "on_each_pair's_order": {"agree": 3, "disagree": 0}, "mean_difference": 0.867, "mean_absolute_difference_as_percent_of_the_mean_size": 15.1, "mean_absolute_difference_in_changes_between_members_as_percent_of_their_mean_size": 13.4}, "LC-ωPBE-D3(BJ) against ωB97M-V": {"on_each_member's_sign": {"agree": 2, "disagree": 0, "too_close_to_tell": 1}, "on_each_pair's_order": {"agree": 3, "disagree": 0}, "mean_difference": 2.47, "mean_absolute_difference_as_percent_of_the_mean_size": 26.5, "mean_absolute_difference_in_changes_between_members_as_percent_of_their_mean_size": 18.7}, "CCSD(T) against ωB97M-V": {"on_each_member's_sign": {"agree": 1, "disagree": 0, "too_close_to_tell": 2}, "on_each_pair's_order": {"agree": 2, "disagree": 0, "too_close_to_tell": 1}, "mean_difference": 12.3, "mean_absolute_difference_as_percent_of_the_mean_size": 132.6, "mean_absolute_difference_in_changes_between_members_as_percent_of_their_mean_size": 30.9}, "ωB97M-V in C-PCM against ωB97M-V": {"on_each_member's_sign": {"agree": 2, "disagree": 0, "too_close_to_tell": 1}, "on_each_pair's_order": {"agree": 3, "disagree": 0}, "mean_difference": 1.23, "mean_absolute_difference_as_percent_of_the_mean_size": 39.8, "mean_absolute_difference_in_changes_between_members_as_percent_of_their_mean_size": 35.5}}}]}